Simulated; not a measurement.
{"formula": "Ta5Co", "space_group": "Cmmm", "property": "orbital make-up of the electronic states", "method": {"name": "r²SCAN, with Löwdin's projections of the states", "program": "our DFT code", "known_error": "In our tests on 61 crystals, our DFT code and VASP agreed within 0.05 eV on a centre and 1 point on a share nine times in ten, but another choice of orbitals often changes a share by 10 to 60% of itself, and typically moves a centre by 0.1 eV, or by 0.3 for an early metal's d and 0.7 for a metal's p."}, "notes": ["Our DFT code projects the states on free atoms' orbitals, made orthogonal by Löwdin's method, and our own script averages over energy, so counts and shares are approximate.", "A shell's centre is the mean energy of the middle 80% of its filled states, over all its element's atoms, and its marks are the means around their 10% and 90% points. Its count includes its share of the bonds, so a formally empty shell has one too.", "Energies are from the Fermi level, and states are counted down to −12 eV, or −17 for Ta 5d. A shell may have gaps between its marks, so its centre is a mean and needn't be a level. Weight in a distant band can pull a mark far out, and the centre too.", "Densities of states are of both spins, and are converged to about 5%, except beside narrow peaks and in dips. Those at the Fermi level are averaged over about 0.1 eV, so beside a steep edge they take in its tail.", "The rest of the states lies in shells that aren't named, such as most elements' outer s, or in no orbital, as between the atoms. Most metals' empty p shells aren't projected on, so their neighbours' counts and shares take in part of that weight.", "These states are calculated without spin–orbit coupling, which would split Ta 5d.", "The remaining notes are on the crystal's structure and ground state.", "r²SCAN puts the magnetic metals Cr, Fe and Co too low in energy beside many of their compounds, so one that has been made can seem unstable, most of all where that element is among its competing phases.", "r²SCAN can give a metal moments that are too large, or that the real one lacks, and can choose the wrong order."], "caution": "The crystal's structure or ground state is in some doubt; see the notes after the results.", "structure": {"cell": {"a": 4.623, "b": 13.466, "c": 3.249}, "sites": [["Ta", "2a", 0, 0, 0], ["Ta", "4i", 0, 0.3408, 0], ["Ta", "4j", 0, 0.1668, 0.5], ["Co", "2c", 0.5, 0, 0.5]], "relaxed_in": "r²SCAN", "starting_structure": "a calculated one from the Alexandria database"}, "values": {"filled_shells": {"Ta 5d": {"electrons_per_atom": 4.1, "centre_eV": -2.0, "lower_mark_eV": -4.2, "upper_mark_eV": -0.4}, "Co 3d": {"electrons_per_atom": 7.7, "centre_eV": -2.49, "lower_mark_eV": -4.0, "upper_mark_eV": -1.1}}, "states_at_the_fermi_level_per_eV_per_atom": 0.91, "mean_states_per_eV_per_atom_in_ranges_from_the_fermi_level": {"−1.5 to 0 eV": 1.23, "−0.3 to 0 eV": 1.0, "0 to 0.3 eV": 0.85, "0 to 1.5 eV": 0.7}, "shares_at_the_fermi_level_percent": {"Ta 5d": 77, "Co 3d": 7, "the rest": 16}, "states_at_the_fermi_level_per_eV_per_atom_of_its_element": {"Ta 5d": 0.85, "Co 3d": 0.38}}, "ground_state": {"method": "r²SCAN", "program": "our DFT code", "energy_above_hull_meV_per_atom": 96, "magnetic_order": "ferromagnetic"}, "notes_on_the_results": {"notes": ["Within 1.5 eV of the Fermi level the density of states, per eV and atom and averaged over about 0.1 eV, is highest (1.45) at −1.25 eV. Within 1.5 eV of the Fermi level it is lowest (0.38) at +0.90 eV.", "The remaining notes are on the crystal's structure and ground state.", "A non-collinear magnetic order, of which none was calculated, is likely to be lower."]}, "run_times": {"this_property": ["Our DFT code, r²SCAN single point with density of states (6 atoms, 704 k-points, 4,500-point k-mesh for the density of states, spin-polarised): 76 s on 16 vCPUs (Intel Xeon)."]}}